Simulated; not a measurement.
{"formula": "YAuGe", "space_group": "P6_3mc", "property": "relaxed structure and ground state", "method": {"name": "LAK", "program": "VASP 6.6.1", "in_general": "The crystal is relaxed with density functional theory in VASP, a plane-wave PAW code, using LAK, a meta-GGA functional, with spin. DFT starts from a learned potential's guess (PET-MAD or PET-OMat) where that lies near the starting structure, and from the starting structure too where the guess goes far. A few collinear magnetic orders are tried wherever a moment survives, and the relaxation keeps the starting symmetry unless such an order lowers it. All this is at 0 K, for perfectly ordered crystals, without zero-point energy, spin–orbit coupling, a Hubbard U or long-range dispersion forces. VASP gives the energies, forces and stresses, and our own optimiser moves the atoms and the cell, with the stress corrected for the finite cutoff."}, "values": {"volume_Å3_per_atom": 21.75, "density_g_per_cm3": 9.13, "formation_energy_eV_per_atom": -0.79, "band_gap_eV": 0.0, "magnetic_order": "none"}, "structure": {"cell": {"a": 4.479, "c": 7.509}, "sites": [["Y", "2a", 0, 0, 0], ["Au", "2b", "1/3", "2/3", 0.2201], ["Ge", "2b", "1/3", "2/3", 0.7893]], "relaxed_in": "LAK", "starting_structure": "a measured one from the Crystallography Open Database", "before_relaxation": {"space_group": "P6_3mc", "cell": {"a": 4.41, "c": 7.309}, "sites": [["Y", "2a", 0, 0, 0], ["Au", "2b", "1/3", "2/3", 0.2159], ["Ge", "2b", "1/3", "2/3", 0.7909]]}}, "measured": ["Measured at an unlisted temperature: a = 4.410 Å and c = 7.309 Å (Schnelle et al., Journal of Physics Condensed Matter, 1997; COD 1510171). The relaxed volume is 6.0% larger. In the measured cell, the relaxed fractional coordinates put every atom within 0.03 Å of its measured place."], "notes_on_the_results": {"notes": ["Relaxed YAuGe: space group P6_3mc, 6 atoms in the primitive cell, 21.75 Å³ per atom, 9.13 g/cm³", "Neighbours: Y has 6 Ge (3 at 3.03 and 3 at 3.38 Å) and 6 Au (3 at 3.07 and 3 at 3.33 Å). Au has 4 Ge (3 at 2.64 and 1 at 3.24 Å) and 6 Y (3 at 3.07 and 3 at 3.33 Å). Ge has 4 Au (3 at 2.64 and 1 at 3.24 Å) and 6 Y (3 at 3.03 and 3 at 3.38 Å). The shortest Y–Y distance is 3.75 Å.", "Formation energy: −0.790 eV per atom, from hcp Y (space group P6_3/mmc, ferromagnetic in LAK, unlike the real metal), fcc Au (space group Fm-3m) and Ge (space group Fd-3m).", "Magnetism: no moments. No lower state came from starting with parallel spins.", "Band gap (LAK): none, as the valence and conduction bands overlap, by at least 0.37 eV. The density of states at the Fermi level, averaged over about 0.1 eV, is 0.13 per eV per atom."]}, "run_times": {"this_calculation": ["VASP, LAK single point, 4 runs (6 atoms): from 70 s (245 k-points, light settings) to 3.9 min (486 k-points) on 4 vCPUs (Intel Xeon), summing to 9.4 min.", "The learned potential PET-OMat, finite-difference Hessian to precondition DFT's relaxation (6 atoms): 7 s on 4 vCPUs (Intel Xeon).", "VASP, LAK relaxation (6 atoms, 196 k-points, 4 steps): 7.6 min on 4 vCPUs (Intel Xeon).", "VASP, LAK single point with band energies (6 atoms, 486 k-points, bands at 337 k-points): 8.0 min on 16 vCPUs (Intel Xeon).", "Together these used 3.3 vCPU-hours."]}}